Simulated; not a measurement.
{"formula": "BaZnO2", "space_group": "P3_121", "property": "point defect", "of": {"defect": "F on O's site"}, "method": {"name": "HSE06 supercell at one k-point, with the atoms held where r²SCAN left them after a search in PBEsol, and corrected for its size", "program": "VASP 6.6.1, with our DFT code for the band gap and the permittivities, and pydefect 0.10.1 for the correction", "known_error": "Twenty donors' levels were 0.13 eV from measured ones on average, but the eight deeper than 0.1 eV were 0.3 off and the worst 1.2."}, "notes": ["Charges from +1 to −1 were calculated, in a supercell of 72 atoms whose images lie 10.2 Å apart. There, at one mean-value k-point, away from Γ, VASP relaxed eight defect structures with PBEsol, and then, with r²SCAN, the best at each charge that the defect held. A relaxation stops, often at its first step in the second functional, once it is predicted to gain under 4 meV more in the first or 8 meV in the second, and that gain is counted. One that runs out of steps may have up to 50 meV left. The size correction (after Kumagai and Oba) uses a static permittivity of 13.2 to 14.4 by axis.", "Only the nearest neighbours are listed, so longer bonds may be left out.", "The remaining notes are on the crystal's structure and ground state.", "The gap in r²SCAN is typically 20 to 30% too narrow, by our tests."], "caution": "Some of these results are doubtful; see the notes after them.", "values": {"host_band_gap_eV": 3.94, "stable_charges": [1, 0], "further_charges_may_be_stable": true, "transition_levels": [{"charges": "+1/0", "above_valence_band_eV": null, "below_conduction_band_eV": null}]}, "structure": {"cell": {"a": 5.88, "c": 6.729}, "sites": [["Ba", "3a", 0.3458, 0, "1/3"], ["Zn", "3b", 0.4162, 0, "5/6"], ["O", "6c", 0.1269, 0.7035, 0.9592]], "relaxed_in": "r²SCAN", "starting_structure": "a measured one from the Crystallography Open Database"}, "ground_state": {"method": "r²SCAN", "program": "our DFT code", "energy_above_hull_meV_per_atom": 0, "magnetic_order": "none"}, "notes_on_the_results": {"notes": ["VASP then ran HSE06 on two of the defect's structures and on the perfect cell, with the atoms held. Those are the states that were stable in r²SCAN or might become so, and the hybrid hasn't tested any other charge. The valence-band top is the perfect cell's highest level, moved by r²SCAN's step from its k-point to the true top, and the gap of 3.9 eV is HSE06's by our DFT code.", "As the Fermi level rises through the gap, the defect's charge goes from +1 to 0. (+1/0) isn't settled: at a charge of 0, the study in r²SCAN, with self-interaction taken out, traps its electron, and the hybrid binds it less than that study does, and by under 0.6 eV if at all, on a structure from that study. It isn't known whether the defect can turn negative.", "Counting from the valence-band top, the study from r²SCAN's energies, in the same gap, has (+1/0) at 3.57 eV. That study's energy at a charge of 0 isn't plain r²SCAN's, whose self-interaction tends to spread a carrier. The trapped electron's energy is taken from its orbital, as calculated in the same structure without that carrier. Not all of that study's levels are settled.", "At a charge of +1, it has 2 Zn at 2.07 to 2.34 Å and 3 Ba at 2.73 to 3.02 Å, where O had 2 Zn at 1.92 to 2.02 Å and 3 Ba at 2.66 to 2.96 Å.", "With self-interaction taken out, the study in r²SCAN traps an electron 0.37 eV from the conduction-band bottom, at a charge of 0. Methods can differ by half an eV or more on such a carrier, even on one structure.", "These further numbers aren't settled. A state at a charge of 0 isn't counted, since a carrier is bound less than in r²SCAN with its self-interaction taken out. If it is counted, then by HSE06's own states, at +1 and 0, (+1/0) lies 0.06 eV inside the conduction band.", "No starting structure put a second electron into the first one's distortion, so a state with two may lie lower than any here, which would deepen its level or add one.", "HSE06 often makes so wide a gap too narrow, by a few tenths of an eV or, in the widest, by over 2 eV, so levels may lie further from one edge or both than is given, and one just inside the true gap may be missed."]}, "run_times": {"this_property": ["Our DFT code, r²SCAN single point (12 atoms, 4×4×4 k-mesh): 11 s on 4 vCPUs (Intel Xeon Platinum 8488C).", "Our DFT code, HSE06 single point with band energies (12 atoms, 4×4×4 k-mesh, bands at 1 k-point): 26 s on 16 vCPUs (AMD EPYC).", "Our DFT code, r²SCAN single point with band energies (12 atoms, 5×5×5 k-mesh, bands at 4 k-points): 8 s on 4 vCPUs (AMD EPYC 9R45).", "Our DFT code, r²SCAN DFPT Γ-point phonons, permittivity and Born charges with their ground state (12 atoms, 100 k-points, 100-point k-mesh for the density and further k-points of its own for the field's response): 86 s on 4 vCPUs (AMD EPYC 9R45).", "pydefect, finite-size charge corrections, 11 runs: 2 to 4 s each on 4 vCPUs (AMD EPYC), summing to 26 s.", "Its runs, timed or not, include those on the perfect crystal, and the semilocal search for the defect's structures."]}}